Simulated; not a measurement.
{"formula": "KCuThS3", "space_group": "Cmcm", "property": "Bader charges", "method": {"name": "r²SCAN, with Bader's analysis of the density", "program": "our DFT code", "known_error": "In our tests on over 100 crystals, our DFT code's and VASP's mean charges of an element differed by 0.01 e in the median, and by about 0.3 e at most, in perchlorates, where our DFT code's match a calculation with all the electrons."}, "notes": ["A Bader charge is not an oxidation state: in a salt it's usually smaller, and in an alloy it also counts how the atoms share the space.", "Our own script averages the atoms' charges, and gives any maximum of the density on a bond between two like atoms of a non-metal or metalloid to those atoms.", "The values leave out spin–orbit coupling.", "The remaining notes are on the crystal's structure and ground state.", "r²SCAN puts Cu's and Ag's filled d levels too high, so such a compound's gap is typically 0.6 to 1.1 eV too narrow, and can close."], "structure": {"cell": {"a": 4.085, "b": 13.931, "c": 10.594}, "sites": [["K", "4c", 0, 0.256, 0.25], ["Cu", "4c", 0, 0.5314, 0.25], ["Th", "4a", 0, 0, 0], ["S", "4c", 0, 0.936, 0.25], ["S", "8f", 0, 0.3747, 0.5701]], "relaxed_in": "r²SCAN", "starting_structure": "a measured one from the Crystallography Open Database"}, "values": {"mean_charges_e": {"K": 0.84, "Cu": 0.42, "Th": 2.33, "S": -1.2}, "mean_basin_volumes_Å3": {"K": 21.6, "Cu": 13.9, "Th": 20.5, "S": 31.5}}, "ground_state": {"method": "r²SCAN", "program": "our DFT code", "energy_above_hull_meV_per_atom": 0, "magnetic_order": "none"}, "run_times": {"this_property": ["Our DFT code, r²SCAN single point with Bader charges (12 atoms, 144 k-points): 17 s on 4 vCPUs (AMD EPYC)."]}}